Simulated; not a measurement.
{"formula": "Eu3Fe5O12", "space_group": "Ia-3d", "property": "a calculation that gave no result", "of": "relaxed structure and ground state", "method": {"name": "vdW-DF-cx", "program": "VASP 6.6.1", "in_general": "The crystal is relaxed with density functional theory in VASP, a plane-wave PAW code, using vdW-DF-cx, a nonlocal van der Waals functional, with spin. DFT starts from a learned potential's guess (PET-MAD or PET-OMat) where that lies near the starting structure, and from the starting structure too where the guess goes far. A few collinear magnetic orders are tried wherever a moment survives, and the relaxation keeps the starting symmetry unless such an order lowers it. All this is at 0 K, for perfectly ordered crystals, without zero-point energy, spin–orbit coupling or a Hubbard U. VASP gives the energies, forces and stresses, and our own optimiser moves the atoms and the cell, with the stress corrected for the finite cutoff."}, "notes": ["Its times may leave out other runs that it had begun."], "structure": {"relaxed_in": null, "starting_structure": "a measured one from the Crystallography Open Database", "before_relaxation": {"space_group": "Ia-3d", "cell": {"a": 12.497}, "sites": [["Eu", "24c", 0.125, 0, 0.25], ["Fe", "16a", 0, 0, 0], ["Fe", "24d", 0.375, 0, 0.25], ["O", "96h", 0.0278, 0.0555, 0.6485]]}}, "notes_on_the_results": {"notes": ["It was stopped before it finished."]}, "run_times": {"this_calculation": ["The learned potential PET-OMat, first guess at the structure, which DFT may not use (80 atoms): 8 s on 4 vCPUs (AMD EPYC).", "VASP, vdW-DF-cx single point (80 atoms, 2×2×2 k-mesh, spin-polarised, light settings): 2.6 h on 32 vCPUs (Intel Xeon).", "The learned potential PET-OMat, finite-difference Hessian to precondition DFT's relaxation (80 atoms): 12 s on 4 vCPUs (AMD EPYC).", "VASP, vdW-DF-cx relaxation, unfinished (80 atoms, 3×3×3 k-mesh, spin-polarised): 5.0 h on 32 vCPUs (AMD EPYC).", "Together these used 244 vCPU-hours."]}}